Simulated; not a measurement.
{"formula": "Cr2MnB2", "space_group": "P4/mbm", "property": "altermagnetism and spin splitting", "method": {"name": "r²SCAN", "program": "dft", "known_error": "Its classing of a given order agreed with a second analysis for all 137 antiferromagnets in our tests, so it is as sure as the calculated order and structure."}, "notes": ["In the calculated order, spins are opposed in all of the Cr–Mn pairs at 2.51 Å and in all of the Cr–Cr pairs at 2.76 Å. The real crystal's pattern can be another.", "The remaining notes are on the crystal's structure and ground state.", "r²SCAN puts the magnetic metals Cr, Fe and Co too low in energy beside many of their compounds, so one that has been made can seem unstable, most of all where that element is among its competing phases.", "r²SCAN can give a metal moments that are too large, or that the real one lacks, and can choose the wrong order."], "structure": {"cell": {"a": 5.533, "c": 2.934}, "sites": [["Cr", "4g", 0.1765, 0.6765, 0], ["Mn", "2b", 0, 0, 0.5], ["B", "4h", 0.3858, 0.8858, 0.5]], "relaxed_in": "r²SCAN", "starting_structure": "a calculated one from the Alexandria database"}, "values": {"is_altermagnet": false, "largest_spin_moment_within_a_sphere_μB": 2.6, "best_other_order_less_best_altermagnet_meV_per_magnetic_atom": -39}, "ground_state": {"method": "r²SCAN", "program": "dft", "energy_above_hull_meV_per_atom": 10, "magnetic_order": "antiferromagnetic"}, "notes_on_the_results": {"notes": ["It isn't an altermagnet, since a translation takes one spin's atoms to the other's, which makes the two spins' bands the same at every k-point. Of the orders that were searched, the best altermagnet lies 39 meV per magnetic atom higher. That compares the best order of each sort on the structure and k-points of the search's rougher runs, and so leaves out what each gains by relaxing."]}}